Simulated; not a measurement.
{"title": "Diffusion of Cd through hexagonal MoC, by C vacancies", "series": ["Cd in conducting carbides, on a non-metal's site", "Guests in hexagonal MoC, on the C site"], "method": "Plane-wave PAW DFT in our DFT code, in a neutral periodic cell of the ideal crystal, of fixed size, at 0 K, with no zero-point energy or spin–orbit coupling. The learned potential PET-OMat-S 1.0 proposed starting structures, and gives none of the values. r²SCAN relaxed them with quicker settings: a 2×2×2 k-mesh, a smearing of 0.2 eV, coarser grids, larger cores for a host's late metals, and plane waves that fade out around 390 eV. r²SCAN's energies are single points at those structures, on a 6×6×6 mesh (interpolated from a coarser one) with that cutoff at 450 eV and a search for lower electronic and magnetic states, and are extrapolated from a smearing of 0.1 eV to none. PBEsol, RPBE and optB86b-vdW gave single points on the coarse mesh, with spin only where r²SCAN has moments and with those structures stretched to each one's own lattice, and take r²SCAN's correction for the mesh.", "search": "The potential found 12 forms and tried 94 paths between them. r²SCAN then made 13 relaxations, screened the saddles that could matter by single points, and made 5 climbing-image elastic bands, from bent starts. No saddle's vibrations were calculated. The search allows one vacancy, within 5.1 Å of the guest, and at most one host atom on a wrong site, so it leaves out clusters of vacancies. This is diffusion through the perfect lattice, while in a real film grain boundaries are often much faster.", "definitions": "The migration barrier is the highest saddle of the lowest path found on which the guest can travel without end, over the defect's lowest form. The pair has to travel as a whole, so the vacancy must also get round the guest, or leave it and come back. A binding energy is positive where the two attract. The activation energies are the highest saddle over the lone guest on its site, with and without the cost of making the vacancy, and hold at low temperature while few guests are paired. But where a vacancy costs less than the binding energy, most guests on these sites are paired in equilibrium, so the one with equilibrium vacancies counts from the pair, and equals the migration barrier. Clusters aren't allowed for. A guest that prefers another sort of site has to pay that difference too. A removed host atom goes to a reservoir at either of two limits. Each is where the host meets that pure element (body-centred cubic Mo; diamond) or, if that comes first, where the other element's vacancies cost nothing. Each method has its own limits, which are named as in r²SCAN. These are outer bounds, which ignore antisites, the host's other compounds and any that the guest would form. A relaxation volume is by how much the defect would swell the crystal at a fixed shape (which the bulk modulus also assumes), and directions are on the conventional cell's three axes.", "known_errors": "Against measurements, the main method's activation energies with equilibrium vacancies, taken at a pure element's chemical potential or midway between the two and not at these records' narrower limits, were 51% off on average (2.25 eV, and at worst 101% too high, for Mo in MoSi₂) for 10 cases in TiC, ZrC, NbC, NiAl, MoSi₂, TiSi₂, CoSi₂ and TiN, and 9 were too high. That misses our mark for the values. The other functionals erred alike. The cell's size and the search's limits explain a part. The rest, which wasn't tested, is probably that real samples are off stoichiometry, and diffuse by clusters of defects or along boundaries. So diffusion in a real film may be many decades faster. The barrier wasn't checked apart from the other terms. In tests, a final mesh 1.6 times as dense moved 9 barriers by 0.01 eV on average (0.4% of their size, and 0.03 eV at most), and 21 vacancies' formation energies by 0.03 eV on average (1.4% of their size, and 0.13 eV at most). Cells of twice the size moved 14 barriers by 0.09 eV on average (3.0% of their size, and 0.39 eV at most), and 12 vacancies' formation energies by 0.07 eV on average (2.3% of their size, and 0.29 eV at most). VASP in our DFT code's place moved 7 barriers by 0.01 eV on average (0.3% of their size, and 0.02 eV at most), and 4 vacancies' formation energies by 0.01 eV on average (0.3% of their size, and 0.02 eV at most). The search can miss a lower path or form. Of 53 routes that a test searched again, twice as hard and with other potentials, 4 ended with a saddle or a resting form over 0.1 eV lower, and 2 with one that much higher, by up to 23% of the barrier. Binding energies are less sure in proportion. The denser mesh moved 7 of them by 0.03 eV on average (9% of their size, and 0.06 eV at most), and the larger cells moved 10 by 0.04 eV (10%, and 0.14 eV at most).", "doubts": ["Some of these results are doubtful; see the notes after them."], "host": {"name": "hexagonal MoC", "structure": "WC type", "space_group": "P-6m2 (187)", "r²SCAN lattice constants, Å": [2.912, 2.912, 2.817], "r²SCAN bulk modulus, GPa": 365, "supercell": "128 sites, at least 11.27 Å from their images", "formation energy, eV per atom": {"r²SCAN": -0.21, "PBEsol": -0.23, "RPBE": -0.18, "optB86b-vdW": -0.23}, "r²SCAN mean Bader charges, e": {"Mo": 1.34, "C": -1.34}, "r²SCAN chemical potentials, in eV from the pure elements'": {"Mo-rich": {"Mo": 0.0, "C": -0.43}, "C-rich": {"Mo": -0.43, "C": 0.0}}}, "values": {"migration barrier, eV": {"r²SCAN": 2.62, "PBEsol": 2.47, "RPBE": 2.36, "optB86b-vdW": 2.47}, "vacancy's formation energy, eV": {"against pure C": {"r²SCAN": 2.1, "PBEsol": 2.12, "RPBE": 1.87, "optB86b-vdW": 2.12}, "Mo-rich": {"r²SCAN": 1.68, "PBEsol": 1.67, "RPBE": 1.5, "optB86b-vdW": 1.67}, "C-rich": {"r²SCAN": 2.1, "PBEsol": 2.12, "RPBE": 1.87, "optB86b-vdW": 2.12}}, "activation energy with equilibrium vacancies, eV": {"Mo-rich": {"r²SCAN": 3.63, "PBEsol": 3.58, "RPBE": 3.28, "optB86b-vdW": 3.55}, "C-rich": {"r²SCAN": 4.06, "PBEsol": 4.03, "RPBE": 3.65, "optB86b-vdW": 4.0}}, "binding energy of the lowest pair, eV": {"r²SCAN": 0.67, "PBEsol": 0.55, "RPBE": 0.58, "optB86b-vdW": 0.59}, "activation energy at a fixed concentration of vacancies, eV": {"r²SCAN": 1.96, "PBEsol": 1.91, "RPBE": 1.78, "optB86b-vdW": 1.88}, "r²SCAN binding energy of a pair 5.04 Å apart, partly with the quicker settings, eV": 0.05, "the path's highest hop that moves the guest": {"in which": "the guest moves 2.64 Å", "its top over the lowest pair, eV": {"r²SCAN": 1.6, "PBEsol": 1.58, "RPBE": 1.49, "optB86b-vdW": 1.59}}, "directions": "That barrier is for travel within the (0 0 1) plane or any equivalent. A vacancy that goes further than 5.1 Å from the guest wasn't tried, and might open more directions at that barrier.", "migration barrier in all three dimensions (an upper bound), eV": {"r²SCAN": 4.34, "PBEsol": 4.43, "RPBE": 4.01, "optB86b-vdW": 4.32}, "agreement": "r²SCAN, PBEsol, RPBE and optB86b-vdW put the migration barrier from 2.36 to 2.62 eV, a spread of 10% of r²SCAN's value."}, "rates": {"about": "Each is log₁₀ of a rate in s⁻¹, as ν exp(−E/kT) with that functional's energy. ν is 10 THz, the frequency in a sine-shaped well of the limiting hop's r²SCAN height, length and mass. That leaves out the entropy and the number of equivalent hops, which can add two or more decades, and an error of 0.1 eV is 0.75 decades at 400 °C.", "one pair's passages over the highest saddle": {"100 °C": {"r²SCAN": -22.4, "PBEsol": -20.3, "RPBE": -18.8, "optB86b-vdW": -20.4}, "400 °C": {"r²SCAN": -6.6, "PBEsol": -5.5, "RPBE": -4.6, "optB86b-vdW": -5.5}, "800 °C": {"r²SCAN": 0.7, "PBEsol": 1.4, "RPBE": 1.9, "optB86b-vdW": 1.4}}}, "the lowest form, in r²SCAN": {"form": "The guest is on a site of C, 0.65 Å from its centre. Empty or shared sites: Mo (1.6 Å from the guest), C (3.6 Å from the guest). An atom of Mo (2.5 Å from the guest) lies off the sites, 2.12 Å from an atom of C.", "guest's nearest atoms' distances, Å": {"Mo": [2.4, 2.42, 2.47, 2.5, 2.65, 2.79, 3.11], "C": [2.49, 2.49, 2.74, 2.82]}, "guest's Bader charge, e": -0.01, "guest's Bader volume, Å³": 14.0, "guest's moment, μB": 0.0, "relaxation volume, Å³": 14.4, "atoms around the guest (x y z from it, Å)": "Mo 0.21 -1.38 1.96; Mo -1.48 1.53 -1.14; Mo 0.58 -1.81 -1.58; C 0.18 0.53 -2.43; C -1.26 -2.10 0.46; Mo 1.73 1.43 -1.10; Mo -1.33 1.35 1.85; C 1.68 -2.12 0.43; Mo 1.64 1.32 1.83; C -2.74 0.51 0.40; Mo -2.70 -1.19 -1.01; C 3.08 0.50 0.41; C 0.16 0.47 3.19; C -1.29 3.02 0.41; C 1.63 2.99 0.39; C -1.33 -2.04 -2.48; Mo 3.13 -1.18 -0.95; Mo -2.72 -1.20 1.81"}, "the highest saddle, in r²SCAN": {"on a hop in which": "an atom of C moves 2.94 Å", "that atom's nearest atoms' distances, Å": {"Mo": [2.07, 2.07, 2.23, 2.23, 2.56, 2.56], "Cd": [2.11]}, "guest's nearest atoms' distances, Å": {"C": [2.11], "Mo": [2.35, 2.36, 2.45, 2.45, 2.51, 2.51]}, "guest's Bader charge, e": -0.01, "guest's Bader volume, Å³": 12.7, "guest's moment, μB": 0.0, "relaxation volume, Å³": 17.9, "atoms around the guest (x y z from it, Å)": "C 1.97 -0.75 0.00; Mo -1.48 1.00 -1.54; Mo -1.48 1.00 1.54; Mo 0.26 -1.90 -1.53; Mo 0.26 -1.90 1.53; Mo 1.81 0.89 1.50; Mo 1.81 0.89 -1.50; C -2.78 0.05 0.00; C -1.20 -2.54 0.00; C 0.20 0.01 -2.81; C 0.20 0.01 2.81; C -1.33 2.58 0.00; C 1.68 2.50 0.00; Mo -2.71 -1.66 -1.41; Mo -2.71 -1.66 1.41"}, "path": {"about": "Energies here are r²SCAN's with the quicker settings, over form A, which is the lowest with the final ones. These hops can be repeated without end, and each round advances the guest by 2.52 Å along [1 -1 0] on average.", "forms": {"A": {"energy, eV": 0.0, "form": "The guest is on a site of C, 0.65 Å from its centre. Empty or shared sites: Mo (1.6 Å from the guest), C (3.6 Å from the guest). An atom of Mo (2.5 Å from the guest) lies off the sites, 2.12 Å from an atom of C."}, "B": {"energy, eV": 0.25, "form": "The guest is on a site of C, 0.14 Å from its centre. Empty site: C (2.8 Å from the guest)."}, "C": {"energy, eV": 1.57, "form": "The guest is on a site of C, 0.32 Å from its centre. Empty or shared sites: C (2.6 Å from the guest), C (2.6 Å from the guest). An atom of C (3.2 Å from the guest) lies off the sites, 1.52 Å from an atom of C."}}, "hops": [{"from": "B", "to": "C", "in which": "an atom of C moves 1.69 Å", "top, eV": 2.17}, {"from": "C", "to": "B", "in which": "an atom of C moves 1.69 Å", "top, eV": 2.17}, {"from": "B", "to": "B", "in which": "an atom of C moves 2.94 Å", "top, eV": 2.62}, {"from": "B", "to": "B", "in which": "the guest moves 2.64 Å", "top, eV": 1.58}]}, "notes_on_the_results": {"doubts": ["A host atom's hop limits the path, and atoms can take wrong sites well under its top. Cycles with two host atoms on wrong sites weren't tried, so the barrier is an upper bound.", "The host's atoms are arranged otherwise in the lowest pair than round the lone vacancy. The other methods take r²SCAN's choice for each, which may itself make their binding energies differ."]}, "run_times": ["r²SCAN relaxation of the perfect supercell, in our DFT code (128 atoms): 54 s on 16 vCPUs (AMD EPYC).", "r²SCAN single points at the full cutoff, on the fine mesh with a search for lower electronic states, and on the coarse mesh, in our DFT code, 2 runs (127 to 128 atoms): 450 to 509 s each on 16 vCPUs (AMD EPYC).", "single points in PBEsol, RPBE, optB86b-vdW, in our DFT code, 2 runs (127 to 128 atoms): 96 to 125 s each on 8 vCPUs (AMD EPYC).", "relaxations of a reference crystal or molecule in each functional, in our DFT code, 8 runs (1 to 8 atoms): 5 to 22 s each on 8 vCPUs (AMD EPYC, Intel Xeon 6975P-C, Intel Xeon Platinum 8488C).", "a search for forms and paths with the learned potential PET-OMat-S 1.0, which only proposes structures (127 atoms): 1,330 s on 8 vCPUs (AMD EPYC).", "a stretch of the search for the lowest path, which is many r²SCAN relaxations and elastic bands, in our DFT code (127 atoms): 126 s on one H100.", "r²SCAN single points at the full cutoff, on the fine mesh with a search for lower electronic states, and on the coarse mesh, in our DFT code, 5 runs (127 to 128 atoms): 35 to 68 s each on one H100.", "single points in PBEsol, RPBE, optB86b-vdW, in our DFT code, 2 runs (127 to 128 atoms): 26 to 40 s each on one H100.", "a search for single sites' forms with the learned potential PET-OMat-S 1.0, which only proposes structures, 2 runs (127 to 128 atoms): 44 to 516 s each on 4 vCPUs (AMD EPYC, Intel Xeon).", "r²SCAN relaxations of one site, in our DFT code, 2 runs (127 to 128 atoms): 56 to 87 s each on 8 vCPUs (AMD EPYC, AMD EPYC 9755)."]}